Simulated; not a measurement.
{"formula": "C16H16BrNO5", "space_group": "P2_1", "property": "refractive index and optical absorption", "method": {"name": "r²SCAN+rVV10 by independent particles, moved to HSE06's gap, without excitons, local fields, phonons or spin–orbit coupling", "program": "dft", "known_error": "In our tests on three crystals of molecules or rare-gas atoms the refractive index was 6 to 9% too high, partly because their relaxed cells are denser than the measured ones."}, "notes": ["Local fields, which are strong in a molecule or a molecular ion, would lower the index most along its bonds, and can halve the birefringence, though they hardly changed a carbonate's.", "The onsets rest on HSE06's gap, which is too narrow in such crystals, and leave out excitons, which lower a real edge and so take back much of that error, or reverse it. In our two tests, that gap lay 0.3 and 0.4 eV above the measured edge of absorption.", "Coordinates of k are in the reciprocal axes of the conventional cell.", "The remaining notes are on the crystal's structure and ground state.", "In a crystal of molecules, the gap in r²SCAN+rVV10 was typically 35 to 45% narrower than by G₀W₀ in our tests."], "structure": {"cell": {"a": 7.706, "b": 7.866, "c": 12.375, "beta": 100.45}, "sites": [["C", "2a", 0.0321, 0, 0.1271], ["C", "2a", 0.0503, 0.0818, 0.2276], ["C", "2a", 0.1305, 0.5166, 0.216], ["C", "2a", 0.1771, 0.9507, 0.0829], ["C", "2a", 0.2191, 0.1141, 0.2855], ["C", "2a", 0.2562, 0.6482, 0.507], ["C", "2a", 0.2597, 0.6334, 0.3835], ["C", "2a", 0.2669, 0.0415, 0.6693], ["C", "2a", 0.3051, 0.8753, 0.6302], ["C", "2a", 0.3445, 0.9841, 0.1423], ["C", "2a", 0.3415, 0.0502, 0.79], ["C", "2a", 0.3681, 0.065, 0.2442], ["C", "2a", 0.3895, 0.7772, 0.7128], ["C", "2a", 0.4063, 0.8677, 0.8207], ["C", "2a", 0.4248, 0.5685, 0.5705], ["C", "2a", 0.446, 0.5995, 0.6947], ["H", "2a", 0.0285, 0.4241, 0.1863], ["H", "2a", 0.0638, 0.619, 0.7382], ["H", "2a", 0.0986, 0.6415, 0.1796], ["H", "2a", -0.0026, 0.6066, 0.4879], ["H", "2a", 0.1599, 0.8845, 0.0049], ["H", "2a", 0.1176, 0.3878, 0.612], ["H", "2a", 0.2566, 0.4738, 0.1985], ["H", "2a", 0.2312, 0.1776, 0.3643], ["H", "2a", 0.2438, 0.0967, 0.8367], ["H", "2a", 0.3248, 0.8045, 0.8729], ["H", "2a", 0.3594, 0.5111, 0.7286], ["H", "2a", 0.4247, 0.4322, 0.5538], ["H", "2a", 0.4592, 0.9437, 0.1095], ["H", "2a", 0.4502, 0.1418, 0.8026], ["H", "2a", 0.4588, 0.3638, 0.1327], ["H", "2a", 0.4659, 0.1243, 0.4623], ["O", "2a", 0.1102, 0.5755, 0.5391], ["O", "2a", 0.1387, 0.526, 0.3329], ["O", "2a", 0.151, 0.2987, 0.6676], ["O", "2a", 0.2541, 0.8306, 0.5237], ["O", "2a", 0.3656, 0.708, 0.3403], ["N", "2a", 0.1815, 0.1555, 0.6072], ["Br", "2a", 0.1982, 0.4496, 0.9518]], "relaxed_in": "r²SCAN+rVV10", "starting_structure": "a measured one from the Crystallography Open Database"}, "values": {"refractive_index_at_long_wavelengths": 1.75, "electronic_permittivity": 3.06, "refractive_index_at_589_nm": 1.79, "refractive_index_at_589_nm_by_polarisation": {"at 33° from c": 1.71, "along b": 1.78, "at 44° from a": 1.88}, "birefringence_at_long_wavelengths": 0.149, "birefringence_at_589_nm": 0.178, "abbe_number": 22, "onset_of_direct_absorption_at_1_per_μm_eV": 4.27, "onset_above_band_gap_eV": 0.07, "onset_of_direct_absorption_at_10_per_μm_eV": 4.27, "direct_absorption_at_589_nm_per_μm": 0, "efficiency_of_an_ideal_solar_cell_0.5_μm_thick_by_direct_absorption_percent": 0.0}, "ground_state": {"method": "r²SCAN+rVV10", "program": "dft", "energy_above_hull_meV_per_atom": 293, "magnetic_order": "none"}, "notes_on_the_results": {"notes": ["Every transition is moved up by 0.92 eV, which makes the least direct gap 4.27 eV, as in HSE06. The band gap in HSE06 is 4.20 eV, and without phonons nothing is absorbed between the two.", "The transition across r²SCAN+rVV10's least direct gap, at the zone-boundary point k = (0.5, 0.5, −0.5), is allowed: its Kane energy 2|p|²/m is 1.64 eV, as a mean over polarisations. Several states lie at each end, and the Kane energy is summed over those at one end.", "Some polarisation reaches 1 per μm at 4.27 eV, and at 4.79 eV all of them do, a spread of 0.52 eV. The first polarisation lies along b and the last at 25° from a, 90° apart.", "Up to 11 eV, the mean ε₂, smoothed by 0.1 eV, has 5 peaks, of which the lowest in energy and the most prominent are 4.3 at 4.4 eV, 3.3 at 5.7 eV, 2.6 at 6.2 eV and 1.3 at 7.7 eV.", "The remaining notes are on the crystal's structure and ground state.", "Its volume ends 6% smaller than in the measured structure from which it began. The calculation leaves out thermal and zero-point expansion."]}, "run_times": {"this_property": ["HSE06 single point with band energies (78 atoms, 12 k-points, bands at 6 k-points): 59 s on 32 vCPUs (Intel Xeon).", "r²SCAN+rVV10 single point with independent-particle optics (78 atoms, 24 k-points, 12-point k-mesh for the optics, 304 bands, k·p interpolation between the k-points): 36 s on 16 vCPUs (AMD EPYC).", "r²SCAN+rVV10 single point with independent-particle optics (78 atoms, 24 k-points, 1 k-point for the optics, 108 empty bands): 81 s on 16 vCPUs (Intel Xeon).", "Together these used 63 vCPU-minutes."]}}